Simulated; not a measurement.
{"formula": "Ca5Co2N6", "space_group": "C2/c", "property": "band gap and magnetic moments under pressure", "method": {"name": "r²SCAN, from cells of slightly less and more volume with the shape and atoms relaxed, at 0 K", "program": "dft", "known_error": "In our tests of r²SCAN on nine mostly stiff crystals without moments, the gap's dE/d ln V was on average 1.0 eV from the measured one and its dE/dP 7 meV per GPa, though a soft crystal's error per GPa can be many times that, and those tests say nothing of a magnet's slopes."}, "notes": ["The remaining notes are on the crystal's structure and ground state.", "r²SCAN can choose the wrong magnetic order, or give one to a crystal that really has none."], "caution": "Some of these results are doubtful; see the notes after them.", "values": {"gap_slope_with_pressure_meV_per_GPa": -10.4, "gap_slope_with_log_volume_eV": 1.0, "least_direct_gap_slope_with_log_volume_eV": null, "log_moment_slope_with_log_volume": 0.41, "hydrostatic_bulk_modulus_GPa": 96.3}, "structure": {"cell": {"a": 9.979, "b": 6.065, "c": 12.632, "beta": 102.53}, "sites": [["Ca", "4e", 0, 0.133, 0.25], ["Ca", "8f", 0.0672, 0.2418, 1.0007], ["Ca", "8f", 0.158, 0.3928, 0.7247], ["Co", "8f", 0.2233, 0.3693, 0.427], ["N", "8f", 0.049, 0.4624, 0.3719], ["N", "8f", 0.1427, 0.0337, 0.6451], ["N", "8f", 0.2214, 0.0556, 0.4269]], "relaxed_in": "r²SCAN", "starting_structure": "a calculated one from the Materials Project"}, "ground_state": {"method": "r²SCAN", "program": "dft", "energy_above_hull_meV_per_atom": 83, "band_gap_eV": 0.44, "magnetic_order": "antiferromagnetic"}, "notes_on_the_results": {"notes": ["With 2% less and more volume (steps of 0.02 in ln V), and the shape and atoms relaxed, in the same magnetic order, the pressure changes by +2.00 and −1.85 GPa, which is a bulk modulus of 96.3 GPa. Each 1% of volume changes a by 0.34%, b by 0.34% and c by 0.28%, and the angles too.", "The r²SCAN gap changes by −21 meV when squeezed and by +19 meV when stretched, so dE/d ln V is 1.00 eV and dE/dP is −10.4 meV per GPa.", "The least direct gap changes by −30 meV when squeezed and by +22 meV when stretched. Those make no single slope. The squeezed side alone gives a dE/d ln V of 1.52 eV and the stretched side 1.08, and neither counts as a result.", "The integral of the spin density's size, which is 0.53 μB per atom, changes by −0.85% when squeezed and by +0.81% when stretched, so d ln m/d ln V is 0.41.", "The remaining notes are on the crystal's structure and ground state.", "Without a U, the gap in r²SCAN of a compound with moments on an open d shell can be several times too narrow."]}, "run_times": {"this_property": ["r²SCAN relaxation in a fixed cell, 7 runs (52 atoms, 60 k-points, spin-polarised): from 52 s (1 step) to 90 s (4 steps) on 16 vCPUs (AMD EPYC), summing to 8.5 min.", "r²SCAN single point with band energies, 3 runs (52 atoms, 60 k-points, spin-polarised): from 69 s (bands at 42 k-points) to 84 s (bands at 37 k-points) on 16 vCPUs (AMD EPYC), summing to 3.7 min.", "Together these used 3.3 vCPU-hours."]}}